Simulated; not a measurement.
{"material": "amorphous Al₀.₆Ga₀.₄O₁.₂₉N₀.₁₄ on 4H-SiC", "family": "amorphous insulators on GaN and silicon carbide", "design": {"channel": "4H-SiC", "host": "Al", "guest": "Ga", "share": 0.4, "nitrogen": 0.1}, "what": "one cell of amorphous Al₀.₆Ga₀.₄O₁.₂₉N₀.₁₄", "formula": "Al31Ga21N8O66", "method": "Quenched from the melt with the learned potential PET-MAD, which also gave the vibrations, and relaxed with its cell in r²SCAN (our DFT code). The gap with vibrations is from one snapshot, so its difference from the gap at rest is noisy. A gap is at Γ. It passes over one filled level for every 20 anions, and up to as many empty ones that are spread over fewer than ten atoms. The optical permittivity is from r²SCAN in VASP.", "check_against_measurements": {"summary": "Barriers for holes were compared with 18 photoemission values from three groups, mostly of simple oxides on GaN. A change of insulator within one group's values was 0.63 eV off, against 1.03 eV for predicting no change, but among the metal oxides alone it was hardly better than predicting no change. Barriers for electrons failed the same check (1.6 eV off, no better than no change), and oxynitrides, the interface's own dipole and the other properties are unchecked.", "properties": {"barrier for holes": {"bar": "missed, with an error in a change of 0.63 eV, where 0.5 was allowed and predicting no change gives 1.03", "least_change_taken_as_resolved": "0.65 eV"}}, "failed": {"barrier for electrons": "an error in a change of 1.63 eV, against a bar of 0.50 and 1.60 for predicting no change"}}, "known_limit": "Against 12 measured cases on GaN and SiC, ten of this method's conduction edges were within about 0.8 eV, as often high as low. MgO's was about 3 eV too low, and that of an oxide of Al and Ti 1.5 eV too high. So a change in the barrier for electrons between insulators was no better than predicting none.", "caveats": ["By our own rule, a cell is partly crystallised if its cations' strongest Bragg peak is over half a perfect crystal's. Glassy ones have 0.15 to 0.4 of it, and some lie between.", "The hybrid's gaps of these glasses can miss those of real films by about 2 eV either way. Silica's is 9.9 eV against a measured 8.9 (Afanas'ev and Stesmans, 2000), and MgO's barriers on GaN are 2.3 eV for holes and 0.1 for electrons, against a measured 1.2 and 2.8 (Supardan and colleagues, 2019)."], "quench_ps": 14.1, "partly_crystallised": false, "density_g_cm3": 3.399, "optical_permittivity_zz": 2.852, "gap_ev": {"r2scan": 3.322, "hse06": 4.345, "dielectric_dependent_pbe0": 6.0, "dielectric_dependent_pbe0_with_vibrations": 5.577}, "cations": {"Al": {"anions_around": 4.194, "median_bond_angstrom": 1.791}, "Ga": {"anions_around": 4.333, "median_bond_angstrom": 1.904}}, "largest_force_left_ev_angstrom": 0.018, "structure_from_learned_potential": {"lattice_angstrom": [[11.917, 0.0, 0.0], [0.0, 11.917, 0.0], [0.0, 0.0, 11.917]], "sites_fractional": [["Al", 0.8226, 0.2615, 0.7408], ["Ga", 0.8593, 0.9623, 0.1174], ["Ga", 0.6209, 0.6362, 0.3086], ["O", 0.3157, 0.9253, 0.9701], ["O", 0.8461, 0.3718, 0.965], ["O", 0.6716, 0.5752, 0.8134], ["Al", 0.79, 0.6919, 0.119], ["O", 0.2289, 0.8567, 0.7629], ["N", 0.0715, 0.1009, 0.8044], ["O", 0.3071, 0.0049, 0.4848], ["Ga", 0.5459, 0.5095, 0.4952], ["Ga", 0.2808, 0.061, 0.0206], ["O", 0.2988, 0.2097, 0.956], ["N", 0.6729, 0.1665, 0.3771], ["Al", 0.1941, 0.5715, 0.8729], ["Ga", 0.4479, 0.6699, 0.1078], ["Al", 0.7957, 0.8217, 0.9362], ["O", 0.7011, 0.7227, 0.9895], ["Ga", 0.2233, 0.7604, 0.2977], ["O", 0.5411, 0.5669, 0.1847], ["Ga", 0.251, 0.747, 0.6702], ["Al", 0.8495, 0.0102, 0.3319], ["O", 0.9957, 0.6775, 0.4135], ["Al", 0.3811, 0.3291, 0.3999], ["O", 0.9258, 0.5009, 0.3019], ["O", 0.4562, 0.4499, 0.7883], ["O", 0.3568, 0.7769, 0.5567], ["O", 0.389, 0.439, 0.2946], ["Ga", 0.0362, 0.5717, 0.1902], ["O", 0.4077, 0.3869, 0.0714], ["O", 0.678, 0.7507, 0.2062], ["Al", 0.0449, 0.8409, 0.5193], ["O", 0.9275, 0.9141, 0.2467], ["Ga", 0.2814, 0.1488, 0.2628], ["O", 0.4836, 0.6038, 0.9729], ["Al", 0.1096, 0.6153, 0.4903], ["O", 0.1719, 0.6997, 0.9467], ["N", 0.7277, 0.9387, 0.0228], ["O", 0.9369, 0.3622, 0.7661], ["O", 0.4741, 0.8225, 0.1107], ["O", 0.2804, 0.4685, 0.9382], ["Al", 0.7543, 0.8157, 0.496], ["Ga", 0.6063, 0.0214, 0.3793], ["O", 0.5948, 0.3218, 0.2263], ["O", 0.8286, 0.1772, 0.6257], ["Ga", 0.0721, 0.1091, 0.6532], ["Al", 0.8675, 0.6222, 0.3648], ["Al", 0.4371, 0.4625, 0.9411], ["O", 0.5078, 0.3564, 0.4726], ["Al", 0.4185, 0.9229, 0.2088], ["Al", 0.4946, 0.4221, 0.1866], ["Ga", 0.982, 0.5005, 0.6972], ["O", 0.0797, 0.487, 0.5647], ["O", 0.1515, 0.1067, 0.3436], ["O", 0.801, 0.3364, 0.4328], ["O", 0.7849, 0.1727, 0.8547], ["O", 0.6305, 0.5031, 0.6222], ["O", 0.0836, 0.9827, 0.5571], ["Al", 0.0572, 0.7584, 0.0327], ["O", 0.2608, 0.373, 0.6632], ["O", 0.7539, 0.5484, 0.0925], ["Al", 0.3972, 0.8967, 0.4708], ["Al", 0.2178, 0.844, 0.9033], ["O", 0.5569, 0.9768, 0.2325], ["O", 0.2687, 0.6055, 0.745], ["O", 0.1165, 0.7279, 0.5902], ["Al", 0.1758, 0.9894, 0.4346], ["Al", 0.8461, 0.4351, 0.097], ["O", 0.8863, 0.6927, 0.2349], ["Al", 0.0375, 0.0207, 0.9309], ["Al", 0.262, 0.3383, 0.0333], ["N", 0.0824, 0.2264, 0.5565], ["O", 0.6528, 0.4929, 0.3754], ["O", 0.3569, 0.8498, 0.3222], ["O", 0.748, 0.9361, 0.4069], ["Ga", 0.871, 0.7704, 0.6882], ["O", 0.2312, 0.354, 0.4193], ["Ga", 0.1498, 0.1999, 0.8943], ["O", 0.5375, 0.9254, 0.4714], ["Al", 0.2866, 0.5453, 0.2791], ["Al", 0.0457, 0.1811, 0.4187], ["N", 0.0969, 0.7228, 0.1807], ["Ga", 0.7064, 0.3044, 0.9288], ["Ga", 0.7277, 0.613, 0.6698], ["O", 0.3299, 0.0369, 0.1687], ["O", 0.8238, 0.3257, 0.1962], ["Al", 0.9889, 0.4073, 0.915], ["O", 0.4027, 0.5405, 0.5681], ["Al", 0.373, 0.6536, 0.4787], ["Al", 0.6038, 0.4512, 0.7634], ["O", 0.7124, 0.7654, 0.6305], ["Al", 0.346, 0.4839, 0.6925], ["N", 0.2409, 0.6279, 0.402], ["Al", 0.7674, 0.0859, 0.968], ["O", 0.8613, 0.8515, 0.8131], ["O", 0.8994, 0.8402, 0.5481], ["O", 0.6889, 0.1912, 0.0428], ["O", 0.9175, 0.1093, 0.4123], ["Al", 0.1569, 0.3484, 0.2856], ["O", 0.3205, 0.6554, 0.1891], ["O", 0.9034, 0.7677, 0.0339], ["Al", 0.1626, 0.3542, 0.5603], ["O", 0.13, 0.0943, 0.0202], ["O", 0.2259, 0.2748, 0.1776], ["O", 0.1597, 0.4832, 0.2307], ["O", 0.9809, 0.4934, 0.0696], ["Ga", 0.6371, 0.3296, 0.3814], ["O", 0.5049, 0.649, 0.414], ["O", 0.0253, 0.2983, 0.3275], ["O", 0.0813, 0.8839, 0.9585], ["Al", 0.0034, 0.7894, 0.2855], ["O", 0.3954, 0.1986, 0.343], ["O", 0.5973, 0.42, 0.9505], ["Al", 0.8916, 0.3611, 0.3223], ["O", 0.0584, 0.5206, 0.8386], ["Ga", 0.708, 0.2081, 0.2], ["O", 0.1093, 0.3305, 0.9642], ["N", 0.1138, 0.8588, 0.3772], ["Ga", 0.7932, 0.1866, 0.4835], ["O", 0.6945, 0.3368, 0.7697], ["Ga", 0.646, 0.5779, 0.9672], ["Ga", 0.6221, 0.8749, 0.1252], ["O", 0.7972, 0.0756, 0.2097], ["O", 0.9101, 0.0465, 0.9984], ["N", 0.8836, 0.6145, 0.6638], ["O", 0.7472, 0.6883, 0.4157]]}, "structure_after_r2scan": {"lattice_angstrom": [[11.913, -0.024, 0.083], [-0.024, 11.959, 0.243], [0.083, 0.243, 11.899]], "sites_fractional": [["Al", 0.8142, 0.2612, 0.7323], ["Ga", 0.8613, 0.9621, 0.1185], ["Ga", 0.6202, 0.6361, 0.308], ["O", 0.3134, 0.9226, 0.9723], ["O", 0.8523, 0.3785, 0.9615], ["O", 0.6686, 0.5806, 0.8114], ["Al", 0.7915, 0.6889, 0.1199], ["O", 0.2381, 0.8507, 0.7631], ["N", 0.0878, 0.0947, 0.8051], ["O", 0.3099, 0.0003, 0.4795], ["Ga", 0.544, 0.5054, 0.4962], ["Ga", 0.2826, 0.0577, 0.0219], ["O", 0.3014, 0.2107, 0.9592], ["N", 0.6714, 0.1667, 0.3697], ["Al", 0.1857, 0.5672, 0.8744], ["Ga", 0.4487, 0.6732, 0.1049], ["Al", 0.7973, 0.8266, 0.9367], ["O", 0.6997, 0.7277, 0.9897], ["Ga", 0.2223, 0.7623, 0.296], ["O", 0.5418, 0.5699, 0.183], ["Ga", 0.2496, 0.7429, 0.6706], ["Al", 0.8528, 0.0123, 0.3303], ["O", 0.9932, 0.6845, 0.4179], ["Al", 0.3816, 0.328, 0.3983], ["O", 0.9327, 0.5018, 0.328], ["O", 0.451, 0.4508, 0.7909], ["O", 0.3567, 0.77, 0.5553], ["O", 0.3885, 0.4412, 0.2929], ["Ga", 0.0326, 0.5756, 0.206], ["O", 0.4093, 0.3873, 0.072], ["O", 0.6806, 0.7499, 0.2062], ["Al", 0.0435, 0.8392, 0.5182], ["O", 0.9251, 0.9114, 0.2497], ["Ga", 0.2834, 0.1495, 0.2613], ["O", 0.4817, 0.6066, 0.9713], ["Al", 0.1085, 0.6171, 0.4904], ["O", 0.1663, 0.6939, 0.9464], ["N", 0.7317, 0.9427, 0.0235], ["O", 0.933, 0.3577, 0.7521], ["O", 0.4768, 0.8251, 0.1091], ["O", 0.2756, 0.4671, 0.9419], ["Al", 0.7522, 0.8188, 0.4951], ["Ga", 0.6061, 0.0211, 0.3739], ["O", 0.5993, 0.33, 0.2236], ["O", 0.8074, 0.1722, 0.6252], ["Ga", 0.084, 0.101, 0.6539], ["Al", 0.8646, 0.6222, 0.3759], ["Al", 0.4344, 0.4671, 0.9418], ["O", 0.5083, 0.3541, 0.4697], ["Al", 0.4217, 0.9224, 0.2073], ["Al", 0.4949, 0.4257, 0.1848], ["Ga", 0.9772, 0.5037, 0.69], ["O", 0.0789, 0.4858, 0.5633], ["O", 0.1521, 0.1083, 0.345], ["O", 0.7974, 0.331, 0.4322], ["O", 0.7906, 0.179, 0.8564], ["O", 0.6236, 0.5071, 0.6248], ["O", 0.0872, 0.978, 0.558], ["Al", 0.0557, 0.7535, 0.0362], ["O", 0.2521, 0.3681, 0.6716], ["O", 0.7539, 0.5487, 0.087], ["Al", 0.3977, 0.8911, 0.4679], ["Al", 0.2191, 0.8402, 0.9038], ["O", 0.5596, 0.9751, 0.2293], ["O", 0.2638, 0.5998, 0.7456], ["O", 0.1155, 0.7255, 0.5912], ["Al", 0.1781, 0.987, 0.4331], ["Al", 0.853, 0.4413, 0.0915], ["O", 0.885, 0.6853, 0.2384], ["Al", 0.0442, 0.0181, 0.9338], ["Al", 0.2643, 0.3365, 0.0353], ["N", 0.0818, 0.222, 0.5578], ["O", 0.6579, 0.496, 0.3776], ["O", 0.3593, 0.8463, 0.3217], ["O", 0.7467, 0.9398, 0.4044], ["Ga", 0.8663, 0.7715, 0.6875], ["O", 0.2325, 0.3519, 0.4226], ["Ga", 0.1563, 0.1982, 0.893], ["O", 0.5377, 0.922, 0.4687], ["Al", 0.2856, 0.5476, 0.279], ["Al", 0.045, 0.1788, 0.4214], ["N", 0.0968, 0.7259, 0.1857], ["Ga", 0.7109, 0.3104, 0.9283], ["Ga", 0.7218, 0.6165, 0.6654], ["O", 0.3331, 0.0379, 0.1699], ["O", 0.8292, 0.3337, 0.1976], ["Al", 0.9871, 0.3906, 0.8921], ["O", 0.3963, 0.5316, 0.5667], ["Al", 0.3706, 0.6491, 0.478], ["Al", 0.6005, 0.4548, 0.7707], ["O", 0.7093, 0.7705, 0.632], ["Al", 0.3393, 0.4785, 0.6955], ["N", 0.2394, 0.6284, 0.4009], ["Al", 0.7724, 0.0916, 0.972], ["O", 0.8635, 0.8504, 0.8106], ["O", 0.8977, 0.844, 0.5453], ["O", 0.6951, 0.1971, 0.0452], ["O", 0.9166, 0.107, 0.4148], ["Al", 0.1582, 0.3488, 0.2888], ["O", 0.3204, 0.6583, 0.186], ["O", 0.9024, 0.7697, 0.0369], ["Al", 0.1602, 0.3513, 0.5633], ["O", 0.1326, 0.0903, 0.0238], ["O", 0.2243, 0.2778, 0.1783], ["O", 0.1595, 0.4855, 0.2369], ["O", 0.9822, 0.5086, 0.0835], ["Ga", 0.6387, 0.3322, 0.3779], ["O", 0.5024, 0.6445, 0.4122], ["O", 0.0257, 0.2977, 0.3294], ["O", 0.0837, 0.8799, 0.9592], ["Al", 0.0028, 0.7896, 0.2894], ["O", 0.3965, 0.2017, 0.3383], ["O", 0.5979, 0.4243, 0.9454], ["Al", 0.8936, 0.3634, 0.3254], ["O", 0.0526, 0.5155, 0.8319], ["Ga", 0.7137, 0.2133, 0.2014], ["O", 0.1036, 0.3243, 0.9562], ["N", 0.1154, 0.8604, 0.3763], ["Ga", 0.7875, 0.1799, 0.4803], ["O", 0.6933, 0.3418, 0.7697], ["Ga", 0.6459, 0.5835, 0.9654], ["Ga", 0.6247, 0.8744, 0.1233], ["O", 0.8062, 0.0804, 0.2059], ["O", 0.9151, 0.0464, 0.9963], ["N", 0.8784, 0.6169, 0.6583], ["O", 0.7451, 0.6922, 0.4209]]}, "run_times": ["r²SCAN and HSE06 on the channel's crystal in our DFT code (8 atoms): 8 s on 16 vCPUs (Intel Xeon).", "melt, quench and vibrations of the glass with PET-MAD, 6 runs (126 atoms): 2,597 to 2,928 s each on 4 vCPUs (AMD EPYC).", "r²SCAN relaxation of the glass in our DFT code, 6 runs (126 atoms): 178 to 878 s each on 16 vCPUs (AMD EPYC, Intel Xeon).", "levels of the glass in our DFT code, once with HSE06 and twice with dielectric-dependent PBE0, 6 runs (126 atoms): 267 to 640 s each on 16 vCPUs (AMD EPYC, Intel Xeon).", "melt and quench of the insulator on the channel with PET-MAD, 10 runs (296 atoms): 1,294 to 2,196 s each on 16 vCPUs (AMD EPYC).", "r²SCAN relaxation of the stack in our DFT code, 10 runs (392 atoms): 162 to 432 s each on 16 vCPUs (AMD EPYC, Intel Xeon)."]}